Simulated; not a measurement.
{"formula": "TiV4Fe5", "space_group": "P4/mmm", "property": "magnetic moments under pressure", "method": {"name": "r²SCAN, from cells of slightly less and more volume with the shape and atoms relaxed, at 0 K", "program": "dft", "known_error": "In our tests of r²SCAN on three strongly magnetic metals, the net moment's fall with pressure was within 12% of the measured one in two of them, but three times too small in YFe₂, and in 29 crystals whose d ln m/d ln V was 1 or more, another meta-GGA found no magnetic order in half, and typically differed by a factor of two in the rest."}, "notes": ["r²SCAN can give V, Cr or Mn moments that are too large, or that the real metal lacks, and may then make it far too soft. In one test, on ten metals in which a third or more of the atoms were of those elements and had at least 1 μB, three bulk moduli were 24 to 43% below the measured ones, and the rest within 18%.", "The remaining notes are on the crystal's structure and ground state.", "r²SCAN puts the magnetic metals Cr, Fe and Co too low in energy beside many of their compounds, so one that has been made can seem unstable, most of all where that element is among its competing phases.", "r²SCAN can give a metal moments that are too large, or that the real one lacks, and can choose the wrong order."], "values": {"log_moment_slope_with_log_volume": 2.53, "hydrostatic_bulk_modulus_GPa": 113}, "structure": {"cell": {"a": 2.947, "c": 14.772}, "sites": [["Ti", "1a", 0, 0, 0], ["V", "2g", 0, 0, 0.2022], ["V", "2g", 0, 0, 0.401], ["Fe", "1d", 0.5, 0.5, 0.5], ["Fe", "2h", 0.5, 0.5, 0.107], ["Fe", "2h", 0.5, 0.5, 0.3027]], "relaxed_in": "r²SCAN", "starting_structure": "a calculated one from the Alexandria database"}, "ground_state": {"method": "r²SCAN", "program": "dft", "energy_above_hull_meV_per_atom": 45, "magnetic_order": "ferrimagnetic"}, "notes_on_the_results": {"notes": ["With 2% less and more volume (steps of 0.02 in ln V), and the shape and atoms relaxed, in the same magnetic order, the pressure changes by +2.34 and −2.19 GPa, which is a bulk modulus of 113 GPa. Each 1% of volume changes a by 0.34% and c by 0.32%.", "The integral of the spin density's size, which is 1.99 μB per atom, changes by −5.26% when squeezed and by +4.87% when stretched, so d ln m/d ln V is 2.53. The net moment changes by −0.065 and +0.058 μB per formula unit."]}, "run_times": {"this_property": ["r²SCAN relaxation in a fixed cell, 7 runs (10 atoms, 676 k-points, spin-polarised): from 20 s (2 steps) to 29 s (3 steps) on 16 vCPUs (AMD EPYC), summing to 2.9 min."]}}